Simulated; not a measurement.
{"film": "Ru", "face": "Ru(10-11)", "precursor": "Ru(acac)2(CO)2", "co_reactants": ["SiH4"], "abbreviations": {"Hacac": "acetylacetone (enol), C5H8O2", "acac": "acetylacetonate, C5H7O2"}, "about": "A calculated cycle of thermal atomic layer deposition (ALD), in growth on one face of the film itself, so it says nothing of nucleation on another material. Its values are calculated, and use a measurement only where they say so. The precursor and the process may never have been tried, and volatility wasn't calculated. * marks an adsorbed species, (g) a gas and (s) a solid. Formulas show which atoms are joined, and no multiple bonds.", "caveat": "In rev-vdW-DF2's tests of this slab with Cl, CO and an adatom, a finer k-mesh than the energies' moved an energy of adsorption by up to 0.02 eV (1.0%), a wider cell (where the site was the same) by 0.008 eV (0.4%), and more held layers by 0.09 eV (4.8%), where the percentages are of those energies' mean size.", "series": ["Thermal ALD on Ru(10-11) with SiH4, in which the metal's precursor changes", "Thermal ALD on Ru(10-11) from Ru(acac)2(CO)2, in which the co-reactant changes", "Thermal ALD from Ru(acac)2(CO)2 and SiH4, in which the film or its face changes"], "conditions": "Ru(acac)2(CO)2 at 10 Pa for 2 s, then SiH4 at 100 Pa for 10 s, each followed by 5 s in vacuum.", "method": {"slab": "The slab was cut from the crystal at rev-vdW-DF2's lattice (a = 2.711, c = 4.276 Å), and is 6.5 Å thick, with its lowest 50% of atoms held. In rev-vdW-DF2 its surface energy is 10% above that of the lowest face that was tried, (0001).", "dft": "Plane-wave PAW DFT in our DFT code. Each adsorbed fragment and each step was calculated alone on a slab about 11 to 14 Å wide. Learned potentials proposed poses and paths, and rev-vdW-DF2 gave the structures and the adsorbates' harmonic vibrations. r²SCAN+rVV10, optB88-vdW and RPBE are single points on those. optB88-vdW is close kin to rev-vdW-DF2, so their agreement shows little. RPBE has no dispersion, and can leave a molecule unbound on those structures, which acts as a false barrier to its landing, so its kinetics means little for bulky precursors.", "network": "The steps were listed by rule: the loss of each ligand, the scissions of small fragments, chosen transfers of H and of ligands, and the ways to volatile products. A step outside that list may be faster. A metal complex or silane that any of our cycles doses is taken only in the pose in which it lands, even where a step makes it on the face. Some have a form that is lower by 0.2 to about 2 eV, so such a step can be far too slow. A larger ligand breaks down only by the one or two routes that a rough search with the learned potential PET-MAD found easiest, and takes H in one order. That choice matters: for one Ru precursor, adding other cycles' carbon fragments cut the growth 7 to 600 times, and the precursor's own deposition thousands of times.", "rates": "Harmonic transition-state theory, on the adsorbates' own modes less a saddle's lowest, with those under 50 cm⁻¹ raised to that, and ideal gases with their full entropy. There's no tunnelling, and equivalent paths count once. Diffusion and a molecule's landing in its adsorbed state are assumed to have no barrier. An atom joins or leaves a solid, with no barrier, as a bare adatom. On a flat face a lone one usually lies well above the solid, so the last ligand may leave more easily at a real step or island. A metal atom can also do so with one of the face's O, as at a kink, and in a further run with one halogen. Either can give etching, which may or may not be real. Where DFT's layers of a compound film's own elements, or of Al or Zn, gather into islands, atoms also pass straight between those and the solids, which can speed etching as well as growth, though a step's values are a lone adatom's. Other atoms first have to leave theirs.", "simulation": "Our own mean-field rate equations, with 15 sites a nm² and nothing fitted to measurements, ran from the clean face for up to 100 cycles. Residues can go on building up for thousands, so even a growth that isn't marked as still changing may later fall, or stop. By-products never return, one with a metal, Si or B but no C or H leaves no faster than its vapour pressure in that functional allows (where it isn't also a reactant, and the calculated solids and 100 Pa of O2 can make it up; RPBE's is often many powers of ten above the others', and can give false etching), and the face keeps its structure. In a cycle, residues stay on top and block the face, and a solid that their chemical potentials favour is only noted. The precursor was also run by itself, on the steps that all its cycles on this face share, and once more with its metal's carbides, nitrides, oxides and phosphides free to grow and one atomic layer of the film within reach. Any carbon of its own can also become graphite, with no barrier, in a third such run, and in no other. In those three its own O, and its N except on a nitride, are crowded as its other fragments are. No other solid has a surface of its own, so the model can miss the growth of an oxide that ends a real window. The cycles ended sooner only where they repeated exactly, or were very slow to integrate. Any others are marked as still changing if their deposit varied by over 5% plus 0.005 atoms a nm² in the last 30, unless they swing. A swing's mean can depend on the time steps. Si or B that nothing takes up stays adsorbed, so its dose limits itself by assumption. Bare foreign adatoms that are under 1e-20 a site name no solid, unless the face also holds islands of them, or bare carbon chains.", "crowding": "A fragment's binding weakens as in DFT's layers of it, or of one with the same two or more atoms other than H, and steeply beyond the densest, which a small cell can make too sharp for a large ligand. Any other, and NH3, is raised by the layer's spreading pressure times its van der Waals footprint, and if it's volatile by at most its binding. Any attraction in DFT's layers is left out, unless single atoms gather into islands. A gas with a calculated vapour pressure counts as volatile above 1e-4 Pa, a sharp switch that can itself start or stop the growth. Only this cycle's own layers lend their curves, so another cycle on this face may crowd the same fragment differently. A molecule that may lie on top of the layer takes almost no room, so one that evaporates slowly can pile up past a layer. A metal complex's saddle is raised as its reactants are, and any other by the mean of its two sides. There are no hydrogen bonds between unlike species, so NH3 and H2O are hindered too much. In 5678 of our rev-vdW-DF2 calculations of a fragment or a saddle in a layer of another, made after this rule was chosen, the mean rise was 0.52 eV, and 0.80 eV by this rule, whose mean error was 0.50 eV (77% of the rises' mean size). 40% of those layers were of O, CO, Cl or F, and 75% on pure metals. A full layer can jam, since a step's products need their whole size in it, which can give a false lack of growth. Growth can be very sensitive to those sizes: making one residue 7% smaller cut one cycle's a hundredfold, and giving fragments that differ only in H their own sizes, in place of one, moved some onsets by over 200 K, in several functionals alike. The model also assumes that H crowds only H, that bare metal atoms crowd only each other, that a co-reactant's own O, N, halogen, Si, B, Al or Zn species crowd only each other (but for O beside a halide or oxide precursor), and that all the rest crowd each other. In DFT's layers those groups do crowd each other. The assumption stands in for a real layer's defects and for reactions on top of it, so the groups' amounts can add up to more than a real face holds. One further run has a single group. Where a layer was calculated in two cells, and its lone fragment binds more strongly in the wider one than in the narrower, that gain is left out, as is any smaller repulsion."}, "checks_against_measurements": ["This model missed our pass mark against published processes (70% of each outcome right, and temperatures within 50 K, better than guessing their median and 75% in order). So did an earlier version, whose cases guided its changes. It ran at its own doses, on flat faces, and is fitted to no case, but wasn't built blind to any. Growth counted, self-limited or not, at any temperature that the paper tried, unless one foreign solid stayed favoured. The figures are rev-vdW-DF2's. Its new cases are too few for a pass. Of 6 processes that grew the metal, it grew it in 3, but all of those are just old cases with one more dose. In 6 that grew an oxide or a nitride, it grew no metal, but nothing else either. For 7 precursors, its temperatures of decomposition were a mean 219 K from the published ones (42% of the absolute temperature; +162 K with its sign), or 120 K (23%; +40 K) if their carbon can become graphite, against 85 K for guessing their median. Many of the published ones are only upper bounds, and one is disputed. On the old cases, which are no test of the changes, it grew the metal in 19 of the 24 that did (RPBE in 4, and rev-vdW-DF2 in 2 if every adsorbate crowds every other), and wrongly in 3 of the 11 that didn't. It was off by 78 K (16%; +58 K) in 18 lowest reported temperatures of growth, against 47 K for guessing, and by 267 K (50%; +255 K) in 8 of decomposition, or 126 K (24%; +37 K) with graphite, against 86 K. Temperatures outside 50 to 650 °C count as those ends, and without graphite 9 of the 15 precursors didn't decompose below 650 °C. Most of the processes that grew the metal burn the ligands of Ru, Rh or Ir, and none confirms the model's growth from a chloride, or of a silicide or an aluminide.", "The model also missed our pass mark on published processes for Co, Cu, Ni, Pt, W and four nitrides, with no silicide or aluminide among them. They were listed beforehand, but the model was then changed after runs on closely related cycles, and a few weren't calculated. In rev-vdW-DF2 it grew the metal in 13 of 15 that did (7 if every adsorbate crowds every other, and 4 in RPBE), though two of those were only a Cu precursor's own decomposition. The count stayed at 13 until more of nitrogen's steps were added, which made it 14, but that came after these results had been seen, so the gain is no test. It grew the metal in just 2 of 12 more that had been set aside as poorer tests. It grew a conducting nitride in 2 of 10 that did, and only from 450 °C. Of 28 that gave an oxide, another nitride or nothing, it wrongly grew the conductor in 11 (4 with that crowding), and nothing in 14. With O₂ or O₃ as the only co-reactant, all 12 processes of Co, Cu, Ni and W really gave oxides, but it gave the metal in 7. It was off by a mean 122 K (23% of the absolute temperature; +89 K with its sign) in 11 lowest reported temperatures of growth, most of all on the nitrides, against 79 K for guessing their median. In 11 temperatures of decomposition, many only bounds and none on Cu or Ni, it was off by 264 K (51%; +264 K), or 135 K (26%; +84 K) with graphite, against 66 K. Those figures count as 650 °C the 2 that didn't grow below that, and the 7 that didn't decompose (1 with graphite).", "Against the tabulated enthalpies of 26 whole reactions of 12 precursors (halides, carbonyls and RuO₄), for each molecule of precursor, the mean absolute error was 1.57 eV (47% of the mean size) in rev-vdW-DF2, 1.59 (47%) in r²SCAN+rVV10, 1.94 (57%) in optB88-vdW and 1.76 (52%) in RPBE. Every one was too far uphill in every method, so the methods' spread doesn't show this error. VASP repeated three of them in all but RPBE, and was a further 0.05 to 0.36 eV uphill (2% to 13% of the error). In rev-vdW-DF2, 93 differences between them of over 0.3 eV (5.1 on average) were 15% off, and 95% had the right sign. So rev-vdW-DF2 missed our pass mark (0.5 eV and 15%). For 3 that burn two precursors' ligands, the mean absolute error was 5.53 eV (8.9% of the mean size) in rev-vdW-DF2, 4.46 (7.1%) in r²SCAN+rVV10, 5.67 (9.1%) in optB88-vdW and 4.88 (7.8%) in RPBE. So rev-vdW-DF2 missed our pass mark (the same).", "Against 15 barriers of small molecules on Ru, Rh, Ir and NiAl, derived from measurements (three are those of functionals that match molecular beams, one of them RPBE), the mean absolute error was 0.41 eV (46% of the mean size) in rev-vdW-DF2, 0.50 (55%) in r²SCAN+rVV10, 0.35 (39%) in optB88-vdW and 0.16 (18%) in RPBE. On average rev-vdW-DF2 put the 7 from the gas 0.56 eV (77%) too low, the 5 splittings on the surface 0.29 eV (31%) too low and the 3 recombinations 0.28 eV (22%) too high. In rev-vdW-DF2, 29 differences between them of over 0.2 eV (0.87 on average) were 58% off, and 86% had the right sign. So rev-vdW-DF2 missed our pass mark (0.2 eV and 25%, with differences under 50% off and 85% right in sign). RPBE met it. Trends between faces are barely tested. No measured case had a halogen, a precursor or a large ligand, or was on Mo or a silicide.", "Against 9 binding energies of H, O and small molecules on Ru, Rh and Ir, derived from measurements, the mean absolute error was 0.33 eV (29% of the mean size) in rev-vdW-DF2, 0.49 (43%) in r²SCAN+rVV10, 0.33 (29%) in optB88-vdW and 0.29 (25%) in RPBE. In rev-vdW-DF2, all of them were too strong. RPBE's error is mostly that of NH₃ and two alkanes, which it binds too weakly or not at all. In rev-vdW-DF2, 7 differences between them of over 0.2 eV (0.61 on average) were 25% off, and 100% had the right sign. So rev-vdW-DF2 missed our pass mark (0.2 eV and 25%, with differences under 50% off and 85% right in sign). Trends between faces are barely tested. No measured case had a halogen, a precursor or a large ligand, or was on Mo or a compound."], "this_network": {"fragments": 77, "steps": {"with a saddle": 99, "with no saddle on their lowest proposed path": 6, "with an estimated top": 5}, "layers": 14}, "how_steps_are_given": "Each functional's list is the reaction energy and the barrier (electronic, in eV), and log10 of the rate constant per second at 200, 300 and 400 °C. All are for the bare face, and count from reactants that lie apart, so crowding changes them. A rate is the constant times each reactant's coverage, and a landing's is for one site at its dose's pressure. The bonds and the prefactor are rev-vdW-DF2's, and the prefactor goes with the electronic barrier at 300 °C. The lists of fastest steps rank only scissions, chosen transfers and desorption, and not additions or most other reverse steps, which may be faster.", "cycle": {"simulation": "rev-vdW-DF2's at 400 °C", "outcome": "no growth of Ru, with solid Si favoured", "route": "A closed route for one unit of film, which doesn't run at any useful rate. It's pieced together from the commonest steps in any of that simulation's cycles, with a preference for taking up a co-reactant and for ordinary by-products.", "net": {"reaction": "Ru(acac)2(CO)2(g) + 2 SiH4(g) → Ru(s) + 2 SiH3OC(CH3)(CHC(CH3)(O))(g) + CHCOH(g) + 1/2 O2(g)", "electronic energy, and free energy at 200, 300 and 400 °C with each gas at 1 bar, in eV": {"rev-vdW-DF2": [3.81, 3.27, 3.14, 3.0], "r²SCAN+rVV10": [3.94, 3.4, 3.27, 3.13], "optB88-vdW": [4.03, 3.49, 3.36, 3.23], "RPBE": [3.95, 3.42, 3.28, 3.15]}, "agreement": "The functionals agree on the sign at 300 °C, where they differ by up to 0.22 eV, or 7% of its mean size.", "by_other_methods": {"about": "Enthalpy at 298 K, partly from measurement. The gases and the solid's free atoms are in each method, in Gaussians, with rev-vdW-DF2's vibrations. The atoms condense by their elements' measured enthalpies of sublimation (CRC Handbook, 2000), and a compound forms from its elements in rev-vdW-DF2. It has no spin–orbit coupling, whose lowering of a heavy atom would put deposition further downhill. No rate or simulation uses it. Against the tabulated enthalpies of 12 reductions of gaseous halides and oxides by H₂, the mean absolute error was 0.46 eV (20% of the mean size) in ωB97M-V, 0.55 (23%) in ωB97M(2) and 0.35 (15%) in CCSD(T). So ωB97M-V missed our pass mark (0.5 eV and 15%). On the 26 reactions by which the slabs' methods were checked, the mean absolute error was 0.72 eV (21% of the mean size) in ωB97M-V, 0.85 (25%) in ωB97M(2) and 0.32 (9.4%) in CCSD(T). On the 3 that burn ligands, the mean absolute error was 1.68 eV (2.7% of the mean size) in ωB97M-V, 1.68 (2.7%) in ωB97M(2) and 0.32 (2.1%) in CCSD(T) (on the 1 that gave a value). No scored case had Rh or Ir.", "enthalpy_at_25_°C_eV": {"CCSD(T)": 3.85, "ωB97M-V": 3.25, "ωB97M(2)": 4.13}}}, "doses": [{"dose": "Ru(acac)2(CO)2", "sum": "Ru(acac)2(CO)2(g) + 8 CHCC* + 2 Si* → Ru(s) + 2 SiH3OC(CH3)(CHC(CH3)(O))(g) + CHCOH(g) + 1/2 O2(g) + 12 C2*", "steps": [{"step": "Ru(acac)2(CO)2(g) → Ru(acac)2(CO)2*", "rev-vdW-DF2": [-4.57, 0.0, 3.6, 3.6, 3.6], "r²SCAN+rVV10": [-5.49, 0.0, 3.6, 3.6, 3.6], "optB88-vdW": [-4.29, 0.0, 3.6, 3.6, 3.6], "RPBE": [-0.22, 0.0, -1.7, -2.4, -2.8]}, {"step": "Ru(acac)2(CO)2* → Ru(acac)(CO)2* + acac*", "rev-vdW-DF2": [-1.28, 0.17, 10.9, 11.3, 11.5], "r²SCAN+rVV10": [-1.23, 0.25, 10.1, 10.6, 10.9], "optB88-vdW": [-1.22, 0.15, 11.2, 11.5, 11.7], "RPBE": [-1.61, 0.06, 12.1, 12.2, 12.3], "bonds_at_the_saddle": "Ru–O 2.54 Å", "log10_prefactor": 12.8}, {"step": "Ru(acac)(CO)2* → Ru(acac)(CO)* + CO*", "note": "Its top isn't a converged saddle, but is held where a learned potential's was.", "rev-vdW-DF2": [-0.48, 0.05, 12.3, 12.4, 12.5], "r²SCAN+rVV10": [-0.54, 0.05, 12.3, 12.4, 12.4], "optB88-vdW": [-0.27, 0.06, 12.1, 12.3, 12.3], "RPBE": [-0.16, 0.03, 12.5, 12.6, 12.6], "log10_prefactor": 12.8}, {"step": "Ru(acac)(CO)* → Ru(CO)* + acac*", "rev-vdW-DF2": [-0.13, 0.87, 3.9, 5.6, 6.7], "r²SCAN+rVV10": [-0.13, 0.94, 3.2, 5.0, 6.2], "optB88-vdW": [-0.08, 0.78, 4.9, 6.3, 7.4], "RPBE": [0.0, 0.76, 5.1, 6.5, 7.5], "bonds_at_the_saddle": "Ru–O 2.82 Å", "log10_prefactor": 13.2}, {"step": "CHCC* → CHC* + C*", "times": "8", "rev-vdW-DF2": [-0.85, 0.91, 3.7, 5.3, 6.5], "r²SCAN+rVV10": [-0.99, 0.87, 4.2, 5.7, 6.8], "optB88-vdW": [-0.73, 1.04, 2.4, 4.3, 5.6], "RPBE": [-0.79, 0.96, 3.2, 4.9, 6.1], "bonds_at_the_saddle": "C–C 1.82 Å", "log10_prefactor": 13.4}, {"step": "Ru(CO)* → Ru* + CO*", "rev-vdW-DF2": [-0.08, 0.18, 10.7, 11.1, 11.4], "r²SCAN+rVV10": [-0.01, 0.2, 10.5, 10.9, 11.2], "optB88-vdW": [-0.09, 0.08, 11.8, 12.0, 12.1], "RPBE": [-0.09, 0.04, 12.2, 12.3, 12.4], "bonds_at_the_saddle": "Ru–C 2.91 Å", "log10_prefactor": 12.7}, {"step": "CHC* → C2* + H*", "times": "8", "rev-vdW-DF2": [0.4, 1.44, -0.4, 2.0, 3.7], "r²SCAN+rVV10": [0.31, 1.44, -0.4, 2.0, 3.7], "optB88-vdW": [0.47, 1.51, -1.2, 1.3, 3.1], "RPBE": [0.49, 1.49, -1.0, 1.5, 3.3], "bonds_at_the_saddle": "C–H 1.46 Å", "log10_prefactor": 14.6}, {"step": "CO* → C* + O*", "rev-vdW-DF2": [-0.78, 1.51, -3.3, -0.5, 1.4], "r²SCAN+rVV10": [-0.95, 1.5, -3.2, -0.5, 1.4], "optB88-vdW": [-0.69, 1.59, -4.1, -1.3, 0.8], "RPBE": [-0.52, 1.73, -5.6, -2.5, -0.3], "bonds_at_the_saddle": "C–O 1.76 Å", "log10_prefactor": 12.7}, {"step": "CO* + C* → CCO*", "rev-vdW-DF2": [0.98, 1.47, -2.6, 0.1, 2.0], "r²SCAN+rVV10": [1.14, 1.59, -3.9, -0.9, 1.2], "optB88-vdW": [0.84, 1.46, -2.5, 0.2, 2.1], "RPBE": [0.78, 1.37, -1.5, 1.0, 2.8], "bonds_at_the_saddle": "C–C 1.67 Å", "log10_prefactor": 13.0}, {"step": "2 C* → C2*", "times": "4", "rev-vdW-DF2": [1.58, 2.15, -9.7, -5.7, -2.9], "r²SCAN+rVV10": [1.73, 2.28, -11.1, -6.9, -3.9], "optB88-vdW": [1.46, 2.12, -9.3, -5.4, -2.7], "RPBE": [1.48, 2.11, -9.3, -5.4, -2.6], "bonds_at_the_saddle": "C–C 1.90 Å", "log10_prefactor": 13.2}, {"step": "2 O* → O2*, with no saddle by assumption", "times": "1/2", "note": "Many starts of O2* fell apart as they relaxed on the learned potential PET-MAD, so the simulation lets it split and rejoin with no saddle, beside any path that has one. DFT didn't test that.", "reaction_energy_eV": {"rev-vdW-DF2": 3.86, "r²SCAN+rVV10": 4.11, "optB88-vdW": 3.81, "RPBE": 3.61}}, {"step": "O2* → O2(g)", "times": "1/2", "rev-vdW-DF2": [2.42, 2.42, -9.1, -4.7, -1.7], "r²SCAN+rVV10": [2.37, 2.37, -8.6, -4.3, -1.3], "optB88-vdW": [2.47, 2.47, -9.6, -5.1, -2.0], "RPBE": [1.76, 1.76, -2.1, 1.1, 3.3], "log10_prefactor": 16.6}, {"step": "Ru* → Ru(s)", "reaction_energy_eV": {"rev-vdW-DF2": -0.82, "r²SCAN+rVV10": -0.86, "optB88-vdW": -0.75, "RPBE": -0.7}}, {"step": "CCO* + H* → CCOH*", "rev-vdW-DF2": [0.66, 1.7, -4.6, -1.6, 0.5], "r²SCAN+rVV10": [0.7, 1.79, -5.7, -2.5, -0.2], "optB88-vdW": [0.7, 1.78, -5.5, -2.3, -0.1], "RPBE": [0.74, 1.9, -6.8, -3.4, -1.0], "bonds_at_the_saddle": "O–H 1.35 Å", "log10_prefactor": 13.3}, {"step": "CCOH* + H* → CHCOH*", "rev-vdW-DF2": [0.17, 0.84, 4.3, 5.9, 7.0], "r²SCAN+rVV10": [0.29, 0.92, 3.5, 5.2, 6.4], "optB88-vdW": [0.04, 0.82, 4.5, 6.1, 7.1], "RPBE": [0.13, 0.83, 4.4, 6.0, 7.1], "bonds_at_the_saddle": "C–H 1.52 Å", "log10_prefactor": 13.3}, {"step": "CHCOH* → CHCOH(g)", "rev-vdW-DF2": [3.97, 3.97, -23.9, -16.6, -11.6], "r²SCAN+rVV10": [4.24, 4.24, -26.8, -19.0, -13.6], "optB88-vdW": [3.86, 3.86, -22.7, -15.7, -10.7], "RPBE": [3.06, 3.06, -14.2, -8.6, -4.7], "log10_prefactor": 18.3}, {"step": "Si* + H* → SiH*", "times": "2", "rev-vdW-DF2": [0.35, 0.86, 4.2, 5.8, 6.9], "r²SCAN+rVV10": [0.42, 0.92, 3.6, 5.3, 6.5], "optB88-vdW": [0.27, 0.81, 4.7, 6.2, 7.3], "RPBE": [0.23, 0.8, 4.8, 6.3, 7.4], "bonds_at_the_saddle": "Si–H 1.56 Å", "log10_prefactor": 13.3}, {"step": "SiH* + 3 H* → SiH4*, with no saddle by assumption", "times": "2", "note": "Many starts of SiH4* fell apart as they relaxed on the learned potential PET-MAD, so the simulation lets it split and rejoin with no saddle, beside any path that has one. DFT didn't test that.", "reaction_energy_eV": {"rev-vdW-DF2": 2.19, "r²SCAN+rVV10": 2.43, "optB88-vdW": 1.97, "RPBE": 1.95}}, {"step": "SiH4* → SiH3* + H*", "times": "2", "note": "Its lowest proposed path had no saddle. Any further barrier is the height of a pose on that path over the lowest one. In DFT further bonds parted beyond its top.", "rev-vdW-DF2": [-1.04, 0.0, 13.0, 13.1, 13.1], "r²SCAN+rVV10": [-1.18, 0.0, 13.0, 13.1, 13.1], "optB88-vdW": [-0.92, 0.0, 13.0, 13.1, 13.1], "RPBE": [-0.9, 0.0, 13.0, 13.1, 13.1], "log10_prefactor": 13.1}, {"step": "acac* + SiH3* → SiH3OC(CH3)(CHC(CH3)(O))*", "times": "2", "note": "Its top isn't a converged saddle, but is held where a learned potential's was.", "rev-vdW-DF2": [3.63, 3.68, -25.2, -18.1, -13.0], "r²SCAN+rVV10": [4.15, 4.21, -30.9, -22.8, -17.0], "optB88-vdW": [3.21, 3.21, -20.2, -13.9, -9.5], "RPBE": [2.27, 2.41, -11.7, -6.9, -3.5], "log10_prefactor": 14.3}, {"step": "SiH3OC(CH3)(CHC(CH3)(O))* → SiH3OC(CH3)(CHC(CH3)(O))(g)", "times": "2", "rev-vdW-DF2": [1.14, 1.14, 5.8, 7.8, 9.2], "r²SCAN+rVV10": [1.37, 1.37, 3.4, 5.9, 7.6], "optB88-vdW": [1.21, 1.21, 5.1, 7.3, 8.7], "RPBE": [0.16, 0.16, 13.0, 13.1, 13.1], "log10_prefactor": 17.9}]}, {"dose": "SiH4", "sum": "2 SiH4(g) + 12 C2* → 8 CHCC* + 2 Si*", "steps": [{"step": "SiH4(g) → SiH4*", "times": "2", "rev-vdW-DF2": [-2.22, 0.0, 5.2, 5.1, 5.1], "r²SCAN+rVV10": [-2.57, 0.0, 5.2, 5.1, 5.1], "optB88-vdW": [-2.09, 0.0, 5.2, 5.1, 5.1], "RPBE": [-1.6, 0.0, 5.2, 5.1, 5.1]}, {"step": "C2* → 2 C*", "times": "4", "rev-vdW-DF2": [-1.58, 0.57, 7.1, 8.2, 8.9], "r²SCAN+rVV10": [-1.73, 0.56, 7.3, 8.3, 9.0], "optB88-vdW": [-1.46, 0.65, 6.3, 7.5, 8.3], "RPBE": [-1.48, 0.63, 6.5, 7.7, 8.5], "bonds_at_the_saddle": "C–C 1.90 Å", "log10_prefactor": 13.2}, {"step": "SiH4* → SiH* + 3 H*, with no saddle by assumption", "times": "2", "note": "Many starts of SiH4* fell apart as they relaxed on the learned potential PET-MAD, so the simulation lets it split and rejoin with no saddle, beside any path that has one. DFT didn't test that.", "reaction_energy_eV": {"rev-vdW-DF2": -2.19, "r²SCAN+rVV10": -2.43, "optB88-vdW": -1.97, "RPBE": -1.95}}, {"step": "SiH* → Si* + H*", "times": "2", "rev-vdW-DF2": [-0.35, 0.51, 8.1, 9.0, 9.6], "r²SCAN+rVV10": [-0.42, 0.5, 8.1, 9.0, 9.6], "optB88-vdW": [-0.27, 0.54, 7.7, 8.7, 9.3], "RPBE": [-0.23, 0.57, 7.4, 8.4, 9.1], "bonds_at_the_saddle": "Si–H 1.56 Å", "log10_prefactor": 13.4}, {"step": "C2* + H* → CHC*", "times": "8", "rev-vdW-DF2": [-0.4, 1.03, 2.8, 4.6, 6.0], "r²SCAN+rVV10": [-0.31, 1.13, 1.7, 3.8, 5.3], "optB88-vdW": [-0.47, 1.04, 2.6, 4.5, 5.9], "RPBE": [-0.49, 1.01, 3.0, 4.9, 6.2], "bonds_at_the_saddle": "C–H 1.46 Å", "log10_prefactor": 13.7}, {"step": "CHC* + C* → CHCC*", "times": "8", "rev-vdW-DF2": [0.85, 1.76, -5.8, -2.5, -0.2], "r²SCAN+rVV10": [0.99, 1.86, -6.8, -3.3, -0.9], "optB88-vdW": [0.73, 1.76, -5.8, -2.5, -0.2], "RPBE": [0.79, 1.75, -5.6, -2.3, -0.1], "bonds_at_the_saddle": "C–C 1.82 Å", "log10_prefactor": 13.0}]}]}, "competing_reactions": {"fastest_steps_of_each_reactant_and_ligand": {"Ru(acac)2(CO)2*": [{"step": "Ru(acac)2(CO)2* → Ru(CH3C(O)CHC(CH2)O)(acac)(CO)2* + H*", "rev-vdW-DF2": [-0.89, 0.1, 12.3, 12.3, 12.4], "r²SCAN+rVV10": [-0.92, 0.11, 12.1, 12.2, 12.3], "optB88-vdW": [-0.88, 0.13, 11.9, 12.0, 12.1], "RPBE": [-1.42, 0.16, 11.6, 11.8, 11.9], "bonds_at_the_saddle": "C–H 1.45 Å", "log10_prefactor": 13.2}, {"step": "Ru(acac)2(CO)2* → Ru(acac)2(CO)* + CO*", "rev-vdW-DF2": [-0.97, 0.15, 11.3, 11.7, 12.0], "r²SCAN+rVV10": [-0.94, 0.17, 11.0, 11.5, 11.8], "optB88-vdW": [-0.93, 0.08, 12.1, 12.3, 12.5], "RPBE": [-1.01, 0.06, 12.2, 12.4, 12.6], "bonds_at_the_saddle": "Ru–C 2.79 Å", "log10_prefactor": 13.0}, {"step": "Ru(acac)2(CO)2* → Ru(acac)(CO)2* + acac*", "values": "as above"}, {"step": "Ru(acac)2(CO)2* → Ru(acac)2(CO)2(g)", "rev-vdW-DF2": [4.57, 4.57, -27.9, -19.1, -13.0], "r²SCAN+rVV10": [5.49, 5.49, -37.8, -27.3, -19.9], "optB88-vdW": [4.29, 4.29, -25.0, -16.7, -11.0], "RPBE": [0.22, 0.22, 13.0, 13.1, 13.1], "log10_prefactor": 21.0}], "SiH4*": [{"step": "SiH4* → SiH3* + H*", "values": "as above"}, {"step": "SiH4* → SiH* + 3 H*, with no saddle by assumption", "values": "as above"}, {"step": "SiH4* → SiH4(g)", "rev-vdW-DF2": [2.22, 2.22, -9.1, -5.0, -2.2], "r²SCAN+rVV10": [2.57, 2.57, -12.8, -8.1, -4.8], "optB88-vdW": [2.09, 2.09, -7.7, -3.8, -1.2], "RPBE": [1.6, 1.6, -2.5, 0.4, 2.5], "log10_prefactor": 14.5}], "acac*": [{"step": "acac* → CH3C(O)CHC(CH2)O* + H*", "rev-vdW-DF2": [-0.56, 0.14, 12.3, 12.4, 12.5], "r²SCAN+rVV10": [-0.64, 0.14, 12.3, 12.4, 12.5], "optB88-vdW": [-0.55, 0.17, 11.9, 12.1, 12.3], "RPBE": [-0.52, 0.17, 12.0, 12.2, 12.3], "bonds_at_the_saddle": "C–H 1.50 Å", "log10_prefactor": 13.7}], "CO*": [{"step": "CO* → C* + O*", "values": "as above"}, {"step": "CO* → CO(g)", "rev-vdW-DF2": [2.19, 2.19, -6.9, -2.9, -0.2], "r²SCAN+rVV10": [2.37, 2.37, -8.8, -4.5, -1.5], "optB88-vdW": [2.07, 2.07, -5.6, -1.8, 0.7], "RPBE": [1.63, 1.63, -0.9, 2.0, 4.0], "log10_prefactor": 16.3}]}, "the_precursor_alone": {"about": "One dose and purge of the precursor on the clean face at 400 °C, in rev-vdW-DF2's simulation.", "gases_given_off_less_taken_up_per_nm2": {"H2(g)": 16, "CO(g)": 15, "Ru(acac)2(CO)2(g)": -2.6, "CO2(g)": 0.17}, "left_on_each_nm2": {"CHCC*": 4.9, "C2*": 0.35, "C*": 0.14}, "one_of_its_routes": "Ru(acac)2(CO)2(g) → Ru(s) + 2 CHCC* + 6 CO(g) + 6 H2(g)", "steps": [{"step": "Ru(acac)2(CO)2(g) → Ru(acac)2(CO)2*", "values": "as above"}, {"step": "Ru(acac)2(CO)2* → Ru(CH3C(O)CHC(CH2)O)(acac)(CO)2* + H*", "values": "as above"}, {"step": "Ru(CH3C(O)CHC(CH2)O)(acac)(CO)2* → Ru(acac)(CO)2* + CH3C(O)CHC(CH2)O*", "rev-vdW-DF2": [-0.96, 0.51, 6.6, 7.5, 8.1], "r²SCAN+rVV10": [-0.94, 0.49, 6.8, 7.6, 8.2], "optB88-vdW": [-0.89, 0.54, 6.2, 7.1, 7.8], "RPBE": [-0.71, 1.13, 0.0, 2.0, 3.4], "bonds_at_the_saddle": "Ru–O 2.64 Å", "log10_prefactor": 11.9}, {"step": "Ru(acac)(CO)2* → Ru(acac)(CO)* + CO*", "values": "as above"}, {"step": "Ru(acac)(CO)* → Ru(acac)* + CO*", "rev-vdW-DF2": [0.08, 0.5, 7.9, 8.8, 9.5], "r²SCAN+rVV10": [0.18, 0.57, 7.1, 8.2, 8.9], "optB88-vdW": [0.0, 0.46, 8.3, 9.1, 9.7], "RPBE": [-0.01, 0.43, 8.6, 9.4, 10.0], "bonds_at_the_saddle": "Ru–O 2.93 Å", "log10_prefactor": 13.2}, {"step": "Ru(acac)* → Ru(CH3C(O)CHC(CH2)O)* + H*", "rev-vdW-DF2": [-0.56, 0.2, 11.9, 12.1, 12.2], "r²SCAN+rVV10": [-0.67, 0.14, 12.6, 12.7, 12.7], "optB88-vdW": [-0.4, 0.34, 10.5, 10.9, 11.2], "RPBE": [-0.41, 0.31, 10.8, 11.1, 11.4], "bonds_at_the_saddle": "C–H 1.49 Å", "log10_prefactor": 13.9}, {"step": "Ru(CH3C(O)CHC(CH2)O)* → Ru* + CH3C(O)CHC(CH2)O*", "rev-vdW-DF2": [-0.29, 0.74, 5.7, 7.0, 7.9], "r²SCAN+rVV10": [-0.27, 0.74, 5.7, 7.0, 7.9], "optB88-vdW": [-0.32, 0.74, 5.8, 7.1, 8.0], "RPBE": [-0.18, 0.8, 5.1, 6.5, 7.5], "bonds_at_the_saddle": "Ru–O 2.81 Å", "log10_prefactor": 13.5}, {"step": "CH3C(O)CHC(CH2)O* → CH2C(O)CHC(CH2)O* + H*", "times": "2", "rev-vdW-DF2": [-0.51, 0.26, 11.1, 11.4, 11.6], "r²SCAN+rVV10": [-0.65, 0.2, 11.8, 12.0, 12.1], "optB88-vdW": [-0.42, 0.36, 10.1, 10.6, 10.9], "RPBE": [-0.29, 0.44, 9.2, 9.8, 10.3], "bonds_at_the_saddle": "C–H 1.43 Å", "log10_prefactor": 13.7}, {"step": "CH2C(O)CHC(CH2)O* → CH2C(O)CHC(CH)O* + H*", "times": "2", "rev-vdW-DF2": [0.13, 0.85, 5.8, 7.1, 8.1], "r²SCAN+rVV10": [0.07, 0.87, 5.7, 7.0, 8.0], "optB88-vdW": [0.28, 0.98, 4.5, 6.0, 7.1], "RPBE": [0.34, 1.03, 3.9, 5.5, 6.7], "bonds_at_the_saddle": "C–H 1.60 Å", "log10_prefactor": 14.6}, {"step": "CH2C(O)CHC(CH)O* → CH2C(O)CHC(C)O* + H*", "times": "2", "rev-vdW-DF2": [-0.41, 0.46, 9.4, 10.2, 10.7], "r²SCAN+rVV10": [-0.53, 0.46, 9.4, 10.1, 10.6], "optB88-vdW": [-0.31, 0.49, 9.1, 9.9, 10.4], "RPBE": [-0.37, 0.21, 12.1, 12.3, 12.5], "bonds_at_the_saddle": "C–H 1.53 Å", "log10_prefactor": 14.2}, {"step": "CH2C(O)CHC(C)O* → CH2C(CH)O* + CCO*", "times": "2", "rev-vdW-DF2": [0.07, 1.1, 3.1, 5.1, 6.5], "r²SCAN+rVV10": [0.18, 1.29, 1.1, 3.4, 5.1], "optB88-vdW": [-0.02, 1.06, 3.5, 5.4, 6.8], "RPBE": [-0.39, 0.83, 6.0, 7.5, 8.6], "bonds_at_the_saddle": "C–C 2.11 Å", "log10_prefactor": 14.8}, {"step": "CH2C(CH)O* → CH2C(C)O* + H*", "times": "2", "rev-vdW-DF2": [-0.49, 0.4, 10.2, 10.8, 11.2], "r²SCAN+rVV10": [-0.64, 0.34, 10.8, 11.3, 11.6], "optB88-vdW": [-0.34, 0.51, 9.0, 9.8, 10.3], "RPBE": [-0.38, 0.38, 10.4, 11.0, 11.4], "bonds_at_the_saddle": "C–H 1.48 Å", "log10_prefactor": 14.3}, {"step": "CH2C(C)O* → CCO* + CH2*", "times": "2", "rev-vdW-DF2": [-0.26, 0.67, 7.8, 9.0, 9.8], "r²SCAN+rVV10": [-0.2, 0.8, 6.5, 7.8, 8.8], "optB88-vdW": [-0.26, 0.69, 7.6, 8.8, 9.6], "RPBE": [-0.56, 0.44, 10.3, 11.0, 11.5], "bonds_at_the_saddle": "C–C 1.96 Å", "log10_prefactor": 14.9}, {"step": "CCO* → CO* + C*", "times": "4", "rev-vdW-DF2": [-0.98, 0.49, 8.1, 8.9, 9.5], "r²SCAN+rVV10": [-1.14, 0.44, 8.6, 9.3, 9.8], "optB88-vdW": [-0.84, 0.61, 6.8, 7.8, 8.6], "RPBE": [-0.78, 0.59, 7.0, 8.0, 8.7], "bonds_at_the_saddle": "C–C 1.67 Å", "log10_prefactor": 13.2}, {"step": "CO* → CO(g)", "times": "6", "values": "as above"}, {"step": "CH2* → CH* + H*", "times": "2", "rev-vdW-DF2": [-0.92, 0.11, 12.5, 12.6, 12.7], "r²SCAN+rVV10": [-1.02, 0.1, 12.6, 12.7, 12.8], "optB88-vdW": [-0.86, 0.16, 12.0, 12.2, 12.3], "RPBE": [-0.84, 0.17, 11.9, 12.1, 12.2], "bonds_at_the_saddle": "C–H 1.45 Å", "log10_prefactor": 13.6}, {"step": "CH* + C* → CHC*", "times": "2", "rev-vdW-DF2": [1.05, 1.58, -3.8, -0.8, 1.3], "r²SCAN+rVV10": [1.2, 1.72, -5.2, -2.0, 0.2], "optB88-vdW": [0.97, 1.55, -3.5, -0.6, 1.4], "RPBE": [0.96, 1.52, -3.1, -0.3, 1.7], "bonds_at_the_saddle": "C–C 1.92 Å", "log10_prefactor": 13.1}, {"step": "CHC* + C* → CHCC*", "times": "2", "values": "as above"}, {"step": "2 H* → H2*, with no saddle by assumption", "times": "6", "note": "Many starts of H2* fell apart as they relaxed on the learned potential PET-MAD, so the simulation lets it split and rejoin with no saddle, beside any path that has one. DFT didn't test that.", "reaction_energy_eV": {"rev-vdW-DF2": 0.81, "r²SCAN+rVV10": 0.92, "optB88-vdW": 0.74, "RPBE": 0.74}}, {"step": "H2* → H2(g)", "times": "6", "rev-vdW-DF2": [0.53, 0.53, 9.0, 9.9, 10.5], "r²SCAN+rVV10": [0.68, 0.68, 7.4, 8.6, 9.4], "optB88-vdW": [0.47, 0.47, 9.6, 10.4, 10.9], "RPBE": [0.32, 0.32, 11.3, 11.8, 12.1], "log10_prefactor": 14.6}, {"step": "Ru* → Ru(s)", "values": "as above"}]}, "by_thermodynamics": {"about": "Each reactant's most favourable overall reaction by itself or with the film, whatever its rate, among the calculated solids and this network's gases, by rev-vdW-DF2's free energy at 300 °C.", "Ru(acac)2(CO)2": {"reaction": "Ru(acac)2(CO)2(g) → Ru(s) + 11/2 C(s) + 3 CO2(g) + 7/2 CH4(g)", "electronic energy, and free energy at 200, 300 and 400 °C with each gas at 1 bar, in eV": {"rev-vdW-DF2": [-3.04, -6.67, -7.35, -8.02], "r²SCAN+rVV10": [-2.85, -6.47, -7.16, -7.82], "optB88-vdW": [-2.87, -6.49, -7.18, -7.85], "RPBE": [-3.36, -6.99, -7.67, -8.34]}, "agreement": "The functionals agree on the sign at 300 °C, where they differ by up to 0.51 eV, or 7% of its mean size."}, "SiH4": {"reaction": "Ru(s) + SiH4(g) → RuSi(s) + 2 H2(g)", "electronic energy, and free energy at 200, 300 and 400 °C with each gas at 1 bar, in eV": {"rev-vdW-DF2": [-1.39, -1.91, -2.01, -2.11], "r²SCAN+rVV10": [-1.5, -2.02, -2.12, -2.22], "optB88-vdW": [-1.15, -1.67, -1.76, -1.87], "RPBE": [-1.21, -1.73, -1.83, -1.93]}, "agreement": "The functionals agree on the sign at 300 °C, where they differ by up to 0.36 eV, or 19% of its mean size."}}, "decomposition_in_the_gas": {"method": "Single points in Gaussian bases in our DFT code, on PBE0-D3(BJ) structures, for the single steps that a search with the learned potential OrbMol-v2 found likeliest. Saddles have transition-state theory's rates, and bonds that break without one a ceiling, from rejoining at every collision. The rates are for 10 Pa of the vapour in 100 Pa of N2, and are forward ones alone, so less is lost where the products rejoin. Surfaces, chains and routes of several steps aren't counted, and can be far faster. Against 5 measured rates of silanes' and aluminium alkyls' eliminations at high pressure, the rates were off by a mean factor of 18.1 in ωB97M-V, 19.8 in PBE0-D3(BJ) and 86.0 in r²SCAN-D4. As free-energy barriers, in ωB97M-V, 8 differences between them of over 0.2 eV (0.68 on average) were 29% off, and 100% had the right sign. So ωB97M-V missed our pass mark (tenfold, with differences under 50% off and 85% right in sign). No transition metal's rate was checked, nor the slowing at low pressure. These rates aren't in the simulation.", "Ru(acac)2(CO)2": {"fastest_at_400_°C": "Ru(acac)2(CO)2 → Ru(acac)2(CO) + CO", "log10 of a ceiling on the calculated channels' forward rate per second at 200, 300 and 400 °C": {"ωB97M-V": [0.8, 3.8, 5.8], "PBE0-D3(BJ)": [-1.2, 2.2, 4.5], "r²SCAN-D4": [-3.8, 0.0, 2.6], "ωB97M(2)": [-1.1, 2.2, 4.6], "CCSD(T)": [-0.4, 2.8, 5.1]}}, "SiH4": {"fastest_at_400_°C": "SiH4 → SiH2 + H2", "doubts": ["This molecule is one of the check's. At 837 °C and high pressure, ωB97M-V's rate for single molecules is 7.4 times too slow."], "log10 of the calculated channels' forward rate per second at 200, 300 and 400 °C": {"ωB97M-V": [-13.9, -9.4, -6.3], "PBE0-D3(BJ)": [-14.8, -10.2, -6.9], "r²SCAN-D4": [-15.2, -10.5, -7.2], "ωB97M(2)": [-14.9, -10.2, -7.0], "CCSD(T)": [-14.4, -9.8, -6.7]}}}}, "simulated_growth": {"about": "Simulated every 25 °C. Growth is the metal's atoms a nm² in the last cycle, and counts from 0.15. It's unlimited, as in chemical vapour deposition, if it's over 30 or if a dose of the precursor by itself still deposits over a quarter as much after 200 to 1,900 s of it, on the shared steps, which lack any traps or routes that this cycle's add. That deposit may then still be changing, by tenfold or more. What one reactant deposits otherwise is named at about that share, and etching is a net loss of the metal. Such rates assume an endless supply of gas. Self-limited growth needn't be saturated, since the cycle may clear the residues that stop a reactant by itself. A window is where growth is self-limited, the metal's share of the deposit is within 9 at.% of the film's, the precursor doesn't go on depositing with its residues, and no foreign solid is named. One is named only if it's favoured at the end of every dose (in unlimited growth, of the precursor's), among the elements and the incomplete set of compounds, nearly all binary, that were calculated. The face also has to hold over one atom a nm² of each of its foreign elements, even if only in whole ligands, so a solid may be favoured within a window too. Of several, the one that gains most for each of its atoms is named, though another may be more stable. All four functionals put every checked deposition from a halide, a carbonyl or RuO4 too far uphill, by about half of its enthalpy's mean size, so a lack of growth, or etching, may be false even where they agree.", "doubt": "As the precursor lands, a ligand already lets go of much of its hold on the metal, so its binding includes that, and its first barriers aren't those of the whole molecule. Whether a search finds such a form is partly chance, and can make similar precursors' binding differ by over 2 eV. The precursor's carbon has no sink in the model's main runs, so any that stays shuts the face, and limits the growth by assumption. A lack of deposition by the precursor alone, or a window's upper end, is therefore no sign that it's stable. In the other limit, if its carbon can also become graphite with no barrier, which may be too easy, the precursor alone first goes on depositing at 150 °C in rev-vdW-DF2. Only bare C atoms and chains become graphite, so any other fragments can jam the face, and delay that by over 100 K.", "rev-vdW-DF2": {"outcomes": {"50 to 650 °C": "no growth of Ru, with solid Si favoured"}, "°C": [100, 150, 200, 250, 300, 350, 400], "Ru in a cycle": [0, 0, 0, 0, 0, 0, 0], "Ru from the precursor alone, with no sink for its carbon": [0, 0, 0.011, 0, 0, 0, 0], "Ru from the precursor alone, if its residues can form solids, and its carbon graphite, with no barrier": [0.0051, 1.1, 3.8, 66, 1000, 5700, 28000], "C left in broken ligands by its first dose": [14, 19, 19, 17, 16, 16, 16], "at_400_°C_where_the_cycles_give_no_growth": {"left_on_each_nm2": {"Si*": 20, "CHCC*": 4.3, "C2*": 1.3, "C*": 0.084}}}, "r²SCAN+rVV10": {"outcomes": {"50 to 100 °C": "no growth of Ru, with solid SiO2 favoured", "125 to 650 °C": "no growth of Ru, with solid Si favoured"}, "°C": [100, 150, 200, 250, 300, 350, 400], "Ru in a cycle": [0, 0, 0, 0, 0, 0, 0], "Ru from the precursor alone, with no sink for its carbon": [0, 0, 0, 0, 0, 0, 0], "Ru from the precursor alone, if its residues can form solids, and its carbon graphite, with no barrier": [0, 0.086, 2.6, 11, 190, 2000, 11000], "C left in broken ligands by its first dose": [13, 19, 19, 18, 15, 16, 16], "at_400_°C_where_the_cycles_give_no_growth": {"left_on_each_nm2": {"Si*": 20, "CHCC*": 4.7, "C2*": 0.78, "C*": 0.059}, "most_limiting_step": "The face is still slowly filling with C, of which the doses remove less than they bring."}}, "optB88-vdW": {"outcomes": {"50 to 650 °C": "no growth of Ru, with solid Si favoured"}, "°C": [100, 150, 200, 250, 300, 350, 400], "Ru in a cycle": [0, 0, 0, 0, 0, 0, 0], "Ru from the precursor alone, with no sink for its carbon": [0, 0, 0.011, 0, 0, 0, 0], "Ru from the precursor alone, if its residues can form solids, and its carbon graphite, with no barrier": [0.0068, 1.5, 2.7, 20, 570, 2400, 12000], "C left in broken ligands by its first dose": [13, 18, 19, 16, 16, 16, 16], "at_400_°C_where_the_cycles_give_no_growth": {"left_on_each_nm2": {"Si*": 20, "CHCC*": 4.6, "C2*": 0.94, "C*": 0.094}, "most_limiting_step": "The face is still slowly filling with C, of which the doses remove less than they bring."}}, "RPBE": {"outcomes": {"50 to 650 °C": "no growth of Ru, with solid Si favoured"}, "°C": [100, 150, 200, 250, 300, 350, 400], "Ru in a cycle": [0, 0, 0, 0, 0, 0, 0], "Ru from the precursor alone, with no sink for its carbon": [0, 0, 0, 0, 0, 0, 0], "Ru from the precursor alone, if its residues can form solids, and its carbon graphite, with no barrier": [0, 0, 0, 0, 0, 0, 0], "C left in broken ligands by its first dose": [0.86, 0.71, 0.56, 0.35, 0.21, 0.14, 0.094], "at_400_°C_where_the_cycles_give_no_growth": {"left_on_each_nm2": {"Si*": 20, "C*": 1.3}, "most_limiting_step": "The face is still slowly filling with C, of which the doses remove less than they bring."}}, "rev-vdW-DF2, if every adsorbate crowds every other": {"50 to 75 °C": "no growth of Ru, with solid C favoured", "100 to 125 °C": "no growth of Ru, with solid SiO2 favoured", "150 to 225 °C": "no growth of Ru, with solid C favoured", "250 to 650 °C": "no growth of Ru, with solid Ru2Si3 favoured"}}, "one_simulated_cycle": {"about": "Cycle 100 of rev-vdW-DF2's simulation at 400 °C, on each nm². Only the largest amounts are given.", "doses": [{"dose": "Ru(acac)2(CO)2", "gases_given_off_less_taken_up": {}, "left_after_its_purge": {"Si*": 20, "CHCC*": 4.3, "C2*": 1.3, "C*": 0.084}}, {"dose": "SiH4", "gases_given_off_less_taken_up": {}, "left_after_its_purge": {"Si*": 20, "CHCC*": 4.3, "C2*": 1.3, "C*": 0.084}}]}, "simulated_window_up_to_400_°C": {"rev-vdW-DF2": "none", "r²SCAN+rVV10": "none", "optB88-vdW": "none", "RPBE": "none", "agreement": "No functional has one.", "rev-vdW-DF2, if every adsorbate crowds every other": "none"}}